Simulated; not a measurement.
{"formula": "Pd8Sn2Sb", "space_group": "Immm", "property": "electric field gradients and quadrupole couplings", "method": {"name": "r²SCAN", "program": "our DFT code", "known_error": "In our tests on 74 crystals, 83 quadrupole couplings of various elements lay typically 10% from the measured ones, and within 25% four times in five, though small ones can be far off."}, "notes": ["The gradients are for atoms at rest. Vzz is the tensor's principal value of largest size. A coupling is the size of eQVzz/h, for the isotope's tabulated quadrupole moment Q (Stone, IAEA, INDC(NDS)-0833, 2021). A site's number counts its element's sites in the structure's order.", "Spin–orbit coupling is left out, which can move the gradients at and beside Sn and Sb. In our tests it moved some heavy elements' by next to nothing, and Bi's in Bi₂Se₃ by over half."], "caution": "Some of these results are doubtful; see the notes after them.", "structure": {"cell": {"a": 4.136, "b": 7.384, "c": 12.146}, "sites": [["Pd", "4g", 0, 0.2921, 0], ["Pd", "4i", 0, 0, 0.1527], ["Pd", "8l", 0, 0.2355, 0.3382], ["Sn", "4j", 0.5, 0, 0.3212], ["Sb", "2b", 0, 0.5, 0.5]], "relaxed_in": "r²SCAN", "starting_structure": "a calculated one from the Alexandria database"}, "values": {"sites": {"Pd1": {"Vzz_1e21_V_per_m2": -2.61, "asymmetry": 0.61, "isotope": "105Pd", "quadrupole_coupling_size_MHz": 41.7, "highest_NQR_line_MHz": 11.8}, "Pd2": {"Vzz_1e21_V_per_m2": -6.38, "asymmetry": 0.17, "isotope": "105Pd", "quadrupole_coupling_size_MHz": 102, "highest_NQR_line_MHz": 30.3}, "Pd3": {"Vzz_1e21_V_per_m2": 4.01, "asymmetry": 0.61, "isotope": "105Pd", "quadrupole_coupling_size_MHz": 63.9, "highest_NQR_line_MHz": 18.0}, "Sn": {"Vzz_1e21_V_per_m2": -3.14, "asymmetry": 0.54}, "Sb": {"Vzz_1e21_V_per_m2": 4.95, "asymmetry": 0.77, "Vzz_axis": "along a", "isotope": "121Sb", "quadrupole_coupling_size_MHz": 65.1, "highest_NQR_line_MHz": 17.9}}}, "ground_state": {"method": "r²SCAN", "program": "our DFT code", "energy_above_hull_meV_per_atom": 39, "magnetic_order": "none"}, "notes_on_the_results": {"notes": ["By Löwdin's projections, Sb's p orbital along the axis of Vzz holds 1.06 electrons, and the two across it 1.10 each on average. These counts move charge from anions to cations, so they compare only between sites with like neighbours, and to about 0.03 electron. In our tests an imbalance of under 0.2 electron followed the gradient poorly.", "The gradient at Pd1, Pd2 and Pd3 is what is left of large parts that cancel. In our repeats of gradients over 0.3 × 10²¹ V/m² that passed our other checks, our DFT code's and VASP's sizes differed by over a quarter at 3 of 36 sites of Pd and 12 of 55 of Pt.", "At Pd1, Pd2, Pd3 and Sn, a coarser mesh of k-points may change the gradient by up to a quarter, or by 0.04 × 10²¹ V/m² where it is small."]}, "run_times": {"this_property": ["Our DFT code, r²SCAN single point with electric field gradients (11 atoms, 1,080 k-points): 35 s on 16 vCPUs (Intel Xeon).", "Our DFT code, r²SCAN single point with electric field gradients (11 atoms, 480 k-points): 42 s on 4 vCPUs (Intel Xeon).", "Our DFT code, r²SCAN single point (11 atoms, 480 k-points): 65 s on 4 vCPUs (Intel Xeon).", "Together these used 16 vCPU-minutes."]}}